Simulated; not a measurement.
{"formula": "Mg2ZnCrN4", "space_group": "I-42m", "property": "infrared spectrum", "method": {"name": "r²SCAN, from the harmonic vibrations at Γ and the Born charges", "program": "dft", "known_error": "In our tests of r²SCAN on 200 measured infrared and Raman lines of 41 crystals, half of the frequencies were within 1.6% and nine in ten within 7%, soft ones worst, but no intensity was compared with a measurement."}, "notes": ["By symmetry, the optical modes are 2A1 + 2B1, seen in Raman spectra alone; 4B2 + 6E, seen in both Raman and infrared spectra; and A2, seen in neither.", "Only a few kinds of bond are examined in naming a mode's motion, so it may also stretch others.", "The lines are at their harmonic, transverse frequencies. Stability away from Γ wasn't calculated. Intensities are areas, averaged over directions and for a mole of the formula as it's written. A relative one has the largest as 100, and is null where symmetry forbids the line. Brackets give the direction of the field that is absorbed. Only the main shares of the kinetic energy are given."], "values": {"infrared_active_lines": 10, "strongest_line_cm-1": 718, "its_intensity_km_per_mol": 5130, "total_intensity_km_per_mol": 9794, "highest_polar_longitudinal_frequency_cm-1": 864, "lines": [{"frequency_cm-1": 173, "symmetry": "E (⊥ c)", "relative_intensity": 4, "raman_active": true, "kinetic_energy": "Zn 61%, Mg 22%"}, {"frequency_cm-1": 174, "symmetry": "B2 (∥ c)", "relative_intensity": 0, "raman_active": true, "kinetic_energy": "Zn 69%, Cr 17%"}, {"frequency_cm-1": 279, "symmetry": "B1", "relative_intensity": null, "raman_active": true, "kinetic_energy": "Mg 85%"}, {"frequency_cm-1": 300, "symmetry": "E (⊥ c)", "relative_intensity": 23, "raman_active": true, "kinetic_energy": "Mg 33%, Cr 32%, N 28%"}, {"frequency_cm-1": 331, "symmetry": "E (⊥ c)", "relative_intensity": 2, "raman_active": true, "kinetic_energy": "Mg 75%, N 21%"}, {"frequency_cm-1": 401, "symmetry": "B2 (∥ c)", "relative_intensity": 13, "raman_active": true, "kinetic_energy": "Mg 59%, Cr 26%, N 15%"}, {"frequency_cm-1": 463, "symmetry": "E (⊥ c)", "relative_intensity": 1, "raman_active": true, "kinetic_energy": "N 65%, Mg 30%", "motion": "turns CrN₄ groups"}, {"frequency_cm-1": 484, "symmetry": "B2 (∥ c)", "relative_intensity": 8, "raman_active": true, "kinetic_energy": "N 83%", "motion": "bends CrN₄ groups"}, {"frequency_cm-1": 485, "symmetry": "A2", "relative_intensity": null, "raman_active": false, "kinetic_energy": "N 100%", "motion": "turns CrN₄ groups"}, {"frequency_cm-1": 545, "symmetry": "A1", "relative_intensity": null, "raman_active": true, "kinetic_energy": "N 100%", "motion": "bends CrN₄ groups"}, {"frequency_cm-1": 552, "symmetry": "E (⊥ c)", "relative_intensity": 11, "raman_active": true, "kinetic_energy": "N 77%, Mg 19%", "motion": "bends CrN₄ groups"}, {"frequency_cm-1": 608, "symmetry": "B1", "relative_intensity": null, "raman_active": true, "kinetic_energy": "N 85%", "motion": "bends CrN₄ groups"}, {"frequency_cm-1": 718, "symmetry": "E (⊥ c)", "relative_intensity": 100, "raman_active": true, "kinetic_energy": "N 68%, Cr 31%", "motion": "stretches Cr–N antisymmetrically"}, {"frequency_cm-1": 744, "symmetry": "B2 (∥ c)", "relative_intensity": 29, "raman_active": true, "kinetic_energy": "N 70%, Cr 30%", "motion": "stretches Cr–N antisymmetrically"}, {"frequency_cm-1": 860, "symmetry": "A1", "relative_intensity": null, "raman_active": true, "kinetic_energy": "N 100%", "motion": "stretches Cr–N symmetrically"}]}, "structure": {"cell": {"a": 4.562, "c": 9.011}, "sites": [["Mg", "4d", 0, 0.5, 0.25], ["Zn", "2a", 0, 0, 0], ["Cr", "2b", 0, 0, 0.5], ["N", "8i", 0.221, 0.221, 0.3895]], "relaxed_in": "r²SCAN", "starting_structure": "a calculated one from the Alexandria database"}, "ground_state": {"method": "r²SCAN", "program": "dft", "energy_above_hull_meV_per_atom": 37, "magnetic_order": "none"}, "notes_on_the_results": {"notes": ["The Born charges, as means over directions and each element's atoms, are 2.20 for Mg, 2.33 for Zn, 3.36 for Cr and −2.52 for N. A line's dipole needn't follow from the mean Born charges, since their principal values run from 1.88 to 2.84 for Mg, from 0.71 to 3.13 for Zn, from 2.56 to 3.77 for Cr and from −4.81 to −1.37 for N.", "The remaining notes are on the crystal's structure and ground state.", "At its size, the gap in r²SCAN is typically 20 to 40% too narrow, by our tests, and can be under half the real one."]}, "run_times": {"this_property": ["r²SCAN DFPT Γ-point phonons, permittivity and Born charges with their ground state (8 atoms, 147 k-points, further k-points of its own for the field's response): 16 s on 16 vCPUs (Intel Xeon)."]}}